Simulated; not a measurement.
{"formula": "Cu2ZnSiSeS3", "space_group": "Cm", "property": "effective masses", "method": {"name": "r²SCAN without spin–orbit coupling or phonons, as the bare bands' conductivity masses, averaged over each edge's carriers at 300 K", "program": "The DFT code and BoltzTraP2 26.3.1", "known_error": "In our tests against HSE06 with spin–orbit coupling, r²SCAN's mean masses were 8% off for the electrons of 12 semiconductors and 13% off for the holes of nine, which were mostly too light."}, "notes": ["A carrier's mass is the harmonic mean over directions.", "The distance to the next band is the least at one k-point, among the states within 0.1 eV of the edge.", "The remaining notes are on the crystal's structure and ground state.", "r²SCAN puts Cu's and Ag's filled d levels too high, so such a compound's gap is typically 0.6 to 1.1 eV too narrow, and can close."], "values": {"electron_mass_mₑ": 0.23, "electron_masses_by_direction_mₑ": {"along b": 0.21, "at 2° from a": 0.22, "at 2° from the normal to the ab plane": 0.28}, "electron_density_of_states_mass_mₑ": 0.22, "effective_density_of_conduction_states_at_300_K_per_cm3": 2.7e+18, "conduction_bottom_at": "Γ", "distance_to_the_next_conduction_band_eV": 0.63, "hole_mass_mₑ": 0.96, "hole_masses_by_direction_mₑ": {"along b": 0.68, "at 7° from the normal to the ab plane": 0.95, "at 7° from a": 1.7}, "hole_density_of_states_mass_mₑ": 1.6, "effective_density_of_valence_states_at_300_K_per_cm3": 4.9e+19, "valence_top_at": "Γ", "distance_to_the_next_valence_band_eV": 0.01}, "structure": {"cell": {"a": 7.52, "b": 7.456, "c": 6.494, "beta": 124.99}, "sites": [["Cu", "4b", 0, 0.2341, 0], ["Zn", "2a", 0.4942, 0, 0.4802], ["Si", "2a", 0.9834, 0, 0.4814], ["Se", "2a", 0.3543, 0, 0.7406], ["S", "2a", 0.8759, 0, 0.7255], ["S", "4b", 0.3677, 0.2673, 0.2394]], "relaxed_in": "r²SCAN", "starting_structure": "a calculated one from the Open Quantum Materials Database"}, "ground_state": {"method": "r²SCAN", "program": "dft", "energy_above_hull_meV_per_atom": 10, "magnetic_order": "none"}, "run_times": {"this_property": ["r²SCAN single point with band energies (8 atoms, 75 k-points, bands at 116 k-points): 17 s on 4 vCPUs (AMD EPYC).", "r²SCAN single point with band energies, 4 runs (8 atoms, 75 k-points): from 7 s (bands at 261 k-points) to 22 s (bands at 292 k-points) on 16 vCPUs, summing to 56 s.", "BoltzTraP2, band interpolation and Boltzmann transport (8 atoms, 4 bands, 637 irreducible k-points): 9 s on 4 vCPUs (AMD EPYC).", "Together these used 17 vCPU-minutes."]}}